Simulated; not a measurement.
{"formula": "Li2PbSiSe3S", "space_group": "Cm", "property": "Bader charges", "method": {"name": "r²SCAN, with Bader's analysis of the density", "program": "our DFT code", "known_error": "In our tests on over 100 crystals, our DFT code's and VASP's mean charges of an element differed by 0.01 e in the median, and by about 0.3 e at most, in perchlorates, where our DFT code's match a calculation with all the electrons."}, "notes": ["A Bader charge is not an oxidation state: in a salt it's usually smaller, and in an alloy it also counts how the atoms share the space.", "Our own script averages the atoms' charges, and gives any maximum of the density on a bond between two like atoms of a non-metal or metalloid to those atoms.", "The values leave out spin–orbit coupling.", "The remaining notes are on the crystal's structure and ground state.", "The gap in r²SCAN is typically 20 to 30% too narrow, by our tests.", "With spin–orbit coupling a gap in r²SCAN is usually too narrow, so it needn't be nearer the real one than the gap without."], "structure": {"cell": {"a": 8.153, "b": 9.541, "c": 6.202, "beta": 130.46}, "sites": [["Li", "4b", 0, 0.2422, 0], ["Pb", "2a", 0.4722, 0, 0.4612], ["Si", "2a", 0.9968, 0, 0.5253], ["Se", "2a", 0.6393, 0, 0.1348], ["Se", "4b", 0.1472, 0.1954, 0.507], ["S", "2a", 0.0401, 0, 0.9034]], "relaxed_in": "r²SCAN", "starting_structure": "a calculated one from the Open Quantum Materials Database"}, "values": {"mean_charges_e": {"Li": 0.89, "Pb": 1.06, "Si": 2.38, "Se": -1.27, "S": -1.41}, "mean_basin_volumes_Å3": {"Li": 4.0, "Pb": 26.5, "Si": 7.3, "Se": 36.4, "S": 32.5}}, "ground_state": {"method": "r²SCAN", "program": "our DFT code", "energy_above_hull_meV_per_atom": 14, "magnetic_order": "none"}, "run_times": {"this_property": ["Our DFT code, r²SCAN single point with Bader charges (8 atoms, 192 k-points): 43 s on 4 vCPUs (Intel Xeon)."]}}